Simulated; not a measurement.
{"formula": "K2NiSe2", "space_group": "Immm", "property": "Bader charges", "method": {"name": "r²SCAN+rVV10, with Bader's analysis of the density", "program": "our DFT code", "known_error": "In our tests on over 100 crystals, our DFT code's and VASP's mean charges of an element differed by 0.01 e in the median, and by about 0.3 e at most, in perchlorates, where our DFT code's match a calculation with all the electrons."}, "notes": ["A Bader charge is not an oxidation state: in a salt it's usually smaller, and in an alloy it also counts how the atoms share the space.", "Our own script averages the atoms' charges, and gives any maximum of the density on a bond between two like atoms of a non-metal or metalloid to those atoms."], "caution": "The crystal's structure or ground state is in some doubt; see the notes after the results.", "structure": {"cell": {"a": 3.559, "b": 7.327, "c": 9.603}, "sites": [["K", "4i", 0, 0, 0.3056], ["Ni", "2b", 0, 0.5, 0.5], ["Se", "4g", 0, 0.2109, 0]], "relaxed_in": "r²SCAN+rVV10", "starting_structure": "a calculated one from the Alexandria database"}, "values": {"mean_charges_e": {"K": 0.78, "Ni": 0.29, "Se": -0.92}, "mean_basin_volumes_Å3": {"K": 21.0, "Ni": 16.5, "Se": 33.4}}, "ground_state": {"method": "r²SCAN+rVV10", "program": "our DFT code", "energy_above_hull_meV_per_atom": 0, "magnetic_order": "none"}, "notes_on_the_results": {"notes": ["The remaining notes are on the crystal's structure and ground state.", "Learned potentials relaxed some other structures of this formula and put them higher, and DFT didn't calculate them, so one may still be lower.", "At its size, the gap in r²SCAN+rVV10 is typically 20 to 40% too narrow, by our tests, and can be under half the real one."]}, "run_times": {"this_property": ["Our DFT code, r²SCAN+rVV10 single point with Bader charges (5 atoms, 288 k-points): 19 s on 4 vCPUs (Intel Xeon)."]}}